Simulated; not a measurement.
{"formula": "BaYCuSe3", "space_group": "Cmcm", "property": "core-level shift in X-ray photoemission", "of": {"line": "Ba 3d", "reference": "barium, in space group 229"}, "method": {"name": "r²SCAN without spin–orbit coupling, with a core electron taken out of one atom in a supercell of 36 atoms, and the valence electrons relaxed (ΔSCF). Our own script subtracts the reference crystal's result", "program": "VASP 6.6.1, with our DFT code and pydefect 0.10.1 for a charged supercell's images", "known_error": "In our tests on 31 lines of mostly covalent crystals with a gap and no oxygen or halogen, it missed the measured shifts by 0.3 eV on average, usually too high, and by about 0.9 in diamond, AlN and ZnS, while in ionic oxides most shifts were about 1 eV too high."}, "notes": ["The hole leaves the supercell charged. The screening part includes a correction of +0.31 eV for its periodic images, with the electrons' permittivity of 6.2 to 7.0 that our DFT code gives in r²SCAN.", "Counted from the valence band's top, as the known error's measurements of such crystals are too, a shift tells as much of that top as of the atom's charge. Counted from the Fermi level, as most spectra are, the line would lie higher by up to that top's real distance from the conduction band. The top is r²SCAN's, whose error differs between kinds of state, so a small shift between two crystals with unlike tops may be the functional's.", "A positive shift is a higher binding energy than the reference's. The initial-state part is from the level's depth in the ground state, and the screening part is positive where the hole is screened less well than in the reference. Satellites, vibrations and surfaces are left out.", "The level's depth is from the crystal's own cell, and the screening part from two runs of the supercell with the same settings, with the hole and without. There the hole's atom is a species of its own, and the others may have softer PAW files.", "The reference was calculated at its measured structure.", "The remaining notes are on the crystal's structure and ground state.", "r²SCAN+rVV10 puts Cu's and Ag's filled d levels too high, so such a compound's gap is typically 0.6 to 1.1 eV too narrow, and can close."], "structure": {"cell": {"a": 4.148, "b": 13.908, "c": 10.591}, "sites": [["Ba", "4c", 0, 0.2538, 0.25], ["Y", "4a", 0, 0, 0], ["Cu", "4c", 0, 0.533, 0.25], ["Se", "4c", 0, 0.9321, 0.25], ["Se", "8f", 0, 0.3648, 0.5616]], "relaxed_in": "r²SCAN+rVV10", "starting_structure": "a calculated one from the Materials Project"}, "values": {"binding_energy_from_the_valence_band_top_eV": 780.09, "binding_energy_shift_eV": -0.41, "initial_state_part_eV": -1.66, "screening_part_eV": 1.25, "counted_from": "the valence band's top", "reference_counted_from": "the Fermi level"}, "ground_state": {"method": "r²SCAN+rVV10", "program": "our DFT code", "energy_above_hull_meV_per_atom": 0, "magnetic_order": "none"}, "run_times": {"this_property": ["Our DFT code, r²SCAN DFPT permittivity and Born charges with their ground state (12 atoms, 80 k-points, further k-points of its own for the field's response): 55 s on 16 vCPUs (AMD EPYC).", "pydefect, image-charge correction: 1 s on 4 vCPUs (AMD EPYC).", "Its runs, timed or not, include those on its reference."]}}